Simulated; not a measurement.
{"series": "Films of TiN(001) between two crystals of Cu(111)", "what_changes": "the film's thickness", "about": "These values are gathered from the members' own records, and the series may have further members that aren't given here. A pair of members is compared in the methods that have both. The methods disagree on it if two put it in opposite orders, each by more than any stated margin, and it's otherwise too close to tell if one is within that margin. Signs are counted likewise. A percentage is null where the mean size is within the margin. Agreement between methods doesn't show that they're right.", "quantities": [{"quantity": "the specific resistance at 300 K, in fΩ m²", "methods_and_checks": ["Landauer transmission at zero bias between perfect leads, by plane-wave DFT, with every method on one structure. The value is 1/G − (1/G₁ + 1/G₂)/2, where G₁ and G₂ are the ballistic conductances of the two leads alone. This method missed its lab check. On sharp joins of 27 pairs of elemental metals, the main method differed from the resistances measured in cold, mostly sputtered multilayers by a factor of 1.8 on average, with 16 too high, and several off by over threefold. A magnet counted by a quarter of the sum of its two spins' resistances. Without the 4 pairs that mix most in those samples the mean factor was 1.6. Where two pairs' measurements differ by over 75%, it ordered them rightly 83% of the time. Through a layer of h-BN it was many orders of magnitude under the one measurement, whose transferred sheet may not have been in clean contact. We found no usable measurement for a conducting liner, a residue or a compound's join."], "members": [{"member": "1 atomic plane of TiN(001)", "note": "5:3:5 cells of Cu:TiN:Cu, with their closest rows of metal atoms 14° apart and strains of up to 2.3%. Other forms, in r²SCAN: 0.911 (0.02 J/m² higher).", "r²SCAN": 0.858, "PBEsol": 0.84, "LAK": 0.889}, {"member": "2 atomic planes of TiN(001)", "note": "5:3:5 cells of Cu:TiN:Cu, with their closest rows of metal atoms 14° apart and strains of up to 2.3%.", "r²SCAN": 1.26, "PBEsol": 1.24, "LAK": 1.28}, {"member": "4 atomic planes of TiN(001)", "note": "5:3:5 cells of Cu:TiN:Cu, with their closest rows of metal atoms 14° apart and strains of up to 2.3%.", "r²SCAN": 2.28, "PBEsol": 2.24, "LAK": 2.31}, {"member": "6 atomic planes of TiN(001)", "note": "5:3:5 cells of Cu:TiN:Cu, with their closest rows of metal atoms 14° apart and strains of up to 2.3%. Other forms, in r²SCAN: 2.54 (0.03 J/m² higher).", "r²SCAN": 2.37, "PBEsol": 2.34, "LAK": 2.36}], "agreement": {"margin": 0.02, "all methods": {"on_each_member's_sign": {"agree": 4, "disagree": 0}, "on_each_pair's_order": {"agree": 6, "disagree": 0}}, "PBEsol against r²SCAN": {"on_each_member's_sign": {"agree": 4, "disagree": 0}, "on_each_pair's_order": {"agree": 6, "disagree": 0}, "mean_difference": -0.027, "mean_absolute_difference_as_percent_of_the_mean_size": 1.6, "mean_absolute_difference_in_changes_between_members_as_percent_of_their_mean_size": 1.4}, "LAK against r²SCAN": {"on_each_member's_sign": {"agree": 4, "disagree": 0}, "on_each_pair's_order": {"agree": 6, "disagree": 0}, "mean_difference": 0.0178, "mean_absolute_difference_as_percent_of_the_mean_size": 1.3, "mean_absolute_difference_in_changes_between_members_as_percent_of_their_mean_size": 2.4}}}, {"quantity": "the work of adhesion (the least, where several interfaces were parted), in J/m²", "methods_and_checks": ["Plane-wave DFT, at 0 K, with the other methods as single points. Works of adhesion missed our lab check, on 12 similar pairs, nearly all with Cu. Clean cells at 0 K differed from the measurements, most of which were made hot, by 99% of their size on average (10 too high)."], "members": [{"member": "1 atomic plane of TiN(001)", "note": "5:3:5 cells of Cu:TiN:Cu, with their closest rows of metal atoms 14° apart and strains of up to 2.3%.", "r²SCAN": 1.67, "PBEsol": 1.84, "RPBE": 1.1}, {"member": "2 atomic planes of TiN(001)", "note": "5:3:5 cells of Cu:TiN:Cu, with their closest rows of metal atoms 14° apart and strains of up to 2.3%.", "r²SCAN": 1.48, "PBEsol": 1.62, "RPBE": 0.89}, {"member": "4 atomic planes of TiN(001)", "note": "5:3:5 cells of Cu:TiN:Cu, with their closest rows of metal atoms 14° apart and strains of up to 2.3%.", "r²SCAN": 1.35, "PBEsol": 1.46, "RPBE": 0.74}, {"member": "6 atomic planes of TiN(001)", "note": "5:3:5 cells of Cu:TiN:Cu, with their closest rows of metal atoms 14° apart and strains of up to 2.3%.", "r²SCAN": 1.31, "PBEsol": 1.42, "RPBE": 0.71}], "agreement": {"margin": 0.05, "all methods": {"on_each_member's_sign": {"agree": 4, "disagree": 0}, "on_each_pair's_order": {"agree": 5, "disagree": 0, "too_close_to_tell": 1}}, "PBEsol against r²SCAN": {"on_each_member's_sign": {"agree": 4, "disagree": 0}, "on_each_pair's_order": {"agree": 5, "disagree": 0, "too_close_to_tell": 1}, "mean_difference": 0.133, "mean_absolute_difference_as_percent_of_the_mean_size": 9.1, "mean_absolute_difference_in_changes_between_members_as_percent_of_their_mean_size": 17.4}, "RPBE against r²SCAN": {"on_each_member's_sign": {"agree": 4, "disagree": 0}, "on_each_pair's_order": {"agree": 5, "disagree": 0, "too_close_to_tell": 1}, "mean_difference": -0.593, "mean_absolute_difference_as_percent_of_the_mean_size": 40.8, "mean_absolute_difference_in_changes_between_members_as_percent_of_their_mean_size": 10.7}}}]}